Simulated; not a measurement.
{"formula": "V4Fe3Co", "space_group": "P4/mmm", "property": "magnetocrystalline anisotropy and orbital moments", "method": {"name": "r²SCAN with spin–orbit coupling, in the projected form, by second variation, summed by tetrahedra", "program": "dft", "known_error": "On 20 ferromagnetic metals in our tests, given their measured structures and orders, it had the measured easy direction for 16 and the anisotropy constant within a factor of two for 10, but another order can reverse its sign. r²SCAN has no unique form for spins that can tilt. On 60 random magnets with small cells, in the DFT code but with smearing, older PAW data and coarser k-meshes, the spin–orbit part in its multicollinear form, which we trust less, differed from the projected form's by a median of 21%, and had the other sign for 6. In the projected form, second variation came within 10% of self-consistent runs for 56 of the 58 of those that had both."}, "notes": ["The anisotropy is for 0 K, and includes the dipolar energy. We haven't tested the orbital moments against measurements.", "The remaining notes are on the crystal's structure and ground state.", "r²SCAN puts the magnetic metals Cr, Fe and Co too low in energy beside many of their compounds, so one that has been made can seem unstable, most of all where that element is among its competing phases.", "r²SCAN can give a metal moments that are too large, or that the real one lacks, and can choose the wrong order."], "values": {"anisotropy_constant_MJ_per_m3": -0.024, "anisotropy_energy_meV_per_magnetic_atom": -0.0018, "easy_plane_at_right_angles_to": "c", "direction_is_clear_of_the_k_point_error": false, "orbital_moments_μB": {"spins along c": {"V1": -0.024, "V2": -0.013, "Fe1": 0.041, "Fe2": 0.038, "Co": 0.038}, "spins along a": {"V1": -0.023, "V2": -0.013, "Fe1": 0.04, "Fe2": 0.037, "Co": 0.04}}}, "structure": {"cell": {"a": 2.922, "c": 11.596}, "sites": [["V", "2g", 0, 0, 0.1262], ["V", "2g", 0, 0, 0.3773], ["Fe", "1c", 0.5, 0.5, 0], ["Fe", "2h", 0.5, 0.5, 0.2552], ["Co", "1d", 0.5, 0.5, 0.5]], "relaxed_in": "r²SCAN", "starting_structure": "a calculated one from the Alexandria database"}, "ground_state": {"method": "r²SCAN", "program": "dft", "energy_above_hull_meV_per_atom": 80, "magnetic_order": "ferrimagnetic"}, "notes_on_the_results": {"notes": ["In the calculated order, spins are opposed in all of the Fe2–V2 pairs at 2.50 Å and in none of the Co–V2 pairs at 2.51 Å. An element's sites are numbered as they come in the structure. The real crystal's pattern can be another.", "Spin–orbit coupling is added to the collinear state by second variation. In r²SCAN the spin moments within atomic spheres are V1 −1.23, V2 −0.96, Fe1 2.41, Fe2 2.24, Co −1.40 μB. The magnetic atoms are taken to be those of V1, V2, Fe1, Fe2 and Co.", "The spins come out lying in the plane at right angles to c. Along c they cost 0.0018 meV per magnetic atom more, so K = −0.0239 MJ/m³, to within about 0.0172 from the k-points and how they are summed. K is too near its error, so which direction is easier isn't settled.", "In meV per magnetic atom, the energy along a less that along c is made of +0.0156 from spin–orbit coupling in second variation with smearing, −0.0027 from removing the smearing and −0.0148 from the dipolar fields between the atoms (without a sample's shape). Half the change in each element's spin–orbit energy is V +0.0065, Fe +0.0020, Co +0.0068. That splits what two elements cause together equally between them, and would add up to the first part if second order were exact.", "Orbital moments are means over a site's atoms, projected on orthogonalised (Löwdin) atomic orbitals, in second variation, and positive where parallel to the atom's spin.", "The dipolar part is summed over the spin density of the run without spin–orbit coupling. It leaves out each atom's field on itself, taking an atom to be all the points that lie nearest to it. With touching spheres as the atoms, it would be −0.0143 meV per magnetic atom, in place of −0.0148.", "In its projected form, r²SCAN sees the spin density only along the direction that is being tested, so a tilt of the spins away from that direction has no exchange field.", "The finest k-mesh has 3,200 points. The directions' energies are summed on it by tetrahedra, which have no smearing but converge more slowly with the k-mesh. The density, the spin and orbital moments and the elements' shares have a Gaussian smearing of 0.1 eV. The PAW data and the cutoff, of 561 eV, are the defaults of the DFT code."]}, "run_times": {"this_property": ["r²SCAN single point (8 atoms, 400 k-points, spin-polarised): 31 s on 4 vCPUs (Intel Xeon).", "NumPy and SciPy, dipolar sum over the spin density: 5 s on 4 vCPUs (Intel Xeon).", "r²SCAN single point with force-theorem magnetic anisotropy, continued from the converged state (8 atoms, 400 k-points, 3,200-point k-mesh for the non-self-consistent bands, spin-polarised): 3.4 min on 4 vCPUs (Intel Xeon).", "Together these used 16 vCPU-minutes."]}}